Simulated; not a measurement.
{"formula": "TiAl3", "space_group": "I4/mmm", "property": "relaxed structure and ground state", "method": {"name": "AM05", "program": "VASP 6.6.1", "in_general": "The crystal is relaxed with density functional theory in VASP, a plane-wave PAW code, using AM05, a GGA functional, with spin. DFT starts from a learned potential's guess (PET-MAD or PET-OMat) where that lies near the starting structure, and from the starting structure too where the guess goes far. A few collinear magnetic orders are tried wherever a moment survives, and the relaxation keeps the starting symmetry unless such an order lowers it. All this is at 0 K, for perfectly ordered crystals, without zero-point energy, spin–orbit coupling, a Hubbard U or long-range dispersion forces. VASP gives the energies, forces and stresses, and our own optimiser moves the atoms and the cell, with the stress corrected for the finite cutoff."}, "values": {"volume_Å3_per_atom": 15.55, "density_g_per_cm3": 3.44, "formation_energy_eV_per_atom": -0.404, "band_gap_eV": 0.0, "magnetic_order": "none"}, "structure": {"cell": {"a": 3.815, "c": 8.546}, "sites": [["Ti", "2a", 0, 0, 0], ["Al", "2b", 0, 0, 0.5], ["Al", "4d", 0, 0.5, 0.25]], "relaxed_in": "AM05", "starting_structure": "a calculated one from the Materials Project", "before_relaxation": {"space_group": "I4/mmm", "cell": {"a": 3.822, "c": 8.561}, "sites": [["Ti", "2a", 0, 0, 0], ["Al", "2b", 0, 0, 0.5], ["Al", "4d", 0, 0.5, 0.25]]}}, "notes_on_the_results": {"notes": ["Relaxed TiAl₃: space group I4/mmm, 4 atoms in the primitive cell, 15.55 Å³ per atom, 3.44 g/cm³", "Neighbours: Ti has 12 Al (4 at 2.70 and 8 at 2.86 Å) [cuboctahedron]. Al1 has 4 Ti at 2.70 Å and 8 Al at 2.86 Å [cuboctahedron]. Al2 has 8 Al (4 at 2.70 and 4 at 2.86 Å) and 4 Ti at 2.86 Å [cuboctahedron]. The shortest Ti–Ti distance is 3.82 Å.", "Formation energy: −0.404 eV per atom, from ω-Ti (space group P6/mmm; AM05 puts this form 16 meV per atom lower than hcp Ti) and fcc Al (space group Fm-3m).", "Magnetism: no moments survive from a start with parallel spins.", "Band gap (AM05): none, so it is a metal. The density of states at the Fermi level, averaged over about 0.1 eV, is 0.43 per eV per atom."]}, "run_times": {"this_calculation": ["VASP, AM05 single point (4 atoms, 75 k-points, spin-polarised, light settings): 17 s on 16 vCPUs (AMD EPYC).", "The learned potential PET-OMat, finite-difference Hessian to precondition DFT's relaxation, 2 runs (4 atoms): 8 to 13 s each on 4 vCPUs (Intel Xeon).", "VASP, AM05 relaxation, 2 runs (4 atoms, 3 steps): 39 s (400 k-points) and 50 s (2,025 k-points) on 16 vCPUs.", "VASP, AM05 single point with band energies (4 atoms, 800 k-points, bands at 153 k-points): 31 s on 16 vCPUs (AMD EPYC).", "Together these used 38 vCPU-minutes."]}}